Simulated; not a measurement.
{"formula": "Ta4Mo", "space_group": "I4/m", "property": "electric field gradients and quadrupole couplings", "method": {"name": "r²SCAN", "program": "dft", "known_error": "In our tests on 74 crystals, 83 quadrupole couplings of various elements lay typically 10% from the measured ones, and within 25% four times in five, though small ones can be far off."}, "notes": ["The gradients are for atoms at rest. Vzz is the tensor's principal value of largest size. A coupling is the size of eQVzz/h, for the isotope's tabulated quadrupole moment Q (Stone, IAEA, INDC(NDS)-0833, 2021).", "Spin–orbit coupling is left out, which can move the gradients at and beside Ta. In our tests it moved some heavy elements' by next to nothing, and Bi's in Bi₂Se₃ by over half."], "caution": "Some of these results are doubtful; see the notes after them.", "values": {"sites": {"Ta": {"Vzz_1e21_V_per_m2": -0.78, "asymmetry": 0.46, "isotope": "181Ta", "quadrupole_coupling_size_MHz": 59.7, "highest_NQR_line_MHz": 12.5}, "Mo": {"Vzz_1e21_V_per_m2": -2.09, "asymmetry": 0.0, "Vzz_axis": "along c", "isotope": "95Mo", "quadrupole_coupling_size_MHz": 1.11, "highest_NQR_line_MHz": 0.333}}}, "structure": {"cell": {"a": 7.354, "c": 3.241}, "sites": [["Ta", "8h", 0.2094, 0.4081, 0], ["Mo", "2a", 0, 0, 0]], "relaxed_in": "r²SCAN", "starting_structure": "a calculated one from the Alexandria database"}, "ground_state": {"method": "r²SCAN", "program": "dft", "energy_above_hull_meV_per_atom": 0, "magnetic_order": "none"}, "notes_on_the_results": {"notes": ["By Löwdin's projections, Mo's d orbitals hold 5.47 electrons, and dxy + dx²−y² − (dxz + dyz)/2 − dz² is −0.01, with z along the axis of Vzz. These counts move charge from anions to cations, so they compare only between sites with like neighbours, and to about 0.03 electron. A positive imbalance makes Vzz more positive, but uneven p orbitals, which aren't counted, often outweigh it.", "At Ta, a coarser mesh of k-points may change the gradient by up to a quarter, or by 0.04 × 10²¹ V/m² where it is small."]}, "run_times": {"this_property": ["r²SCAN single point with electric field gradients (5 atoms, 4,860 k-points): 11 s on 16 vCPUs (AMD EPYC).", "r²SCAN single point with electric field gradients (5 atoms, 2,187 k-points): 17 s on 4 vCPUs (AMD EPYC).", "r²SCAN single point (5 atoms, 1,029 k-points): 9 s on 4 vCPUs (AMD EPYC).", "Together these used 4.7 vCPU-minutes."]}}